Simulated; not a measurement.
{"formula": "MgZr5In4", "space_group": "P4/mmm", "property": "orbital make-up of the electronic states", "method": {"name": "r²SCAN, with Löwdin's projections of the states", "program": "our DFT code", "known_error": "In our tests on 61 crystals, our DFT code and VASP agreed within 0.05 eV on a centre and 1 point on a share nine times in ten, but another choice of orbitals often changes a share by 10 to 60% of itself, and typically moves a centre by 0.1 eV, or by 0.3 for an early metal's d and 0.7 for a metal's p."}, "notes": ["Our DFT code projects the states on free atoms' orbitals, made orthogonal by Löwdin's method, and our own script averages over energy, so counts and shares are approximate."], "caution": "The crystal's structure or ground state is in some doubt; see the notes after the results.", "structure": {"cell": {"a": 3.136, "c": 22.447}, "sites": [["Mg", "1a", 0, 0, 0], ["Zr", "1d", 0.5, 0.5, 0.5], ["Zr", "2h", 0.5, 0.5, 0.1045], ["Zr", "2h", 0.5, 0.5, 0.3009], ["In", "2g", 0, 0, 0.2022], ["In", "2g", 0, 0, 0.4005]], "relaxed_in": "r²SCAN", "starting_structure": "a calculated one from the Alexandria database"}, "values": {"filled_shells": null, "shares_at_the_fermi_level_percent": null}, "ground_state": {"method": "r²SCAN", "program": "our DFT code", "energy_above_hull_meV_per_atom": 49, "magnetic_order": "ferromagnetic", "kind_of_order_is_decided_in_this_method": false}, "notes_on_the_results": {"notes": ["A run for this analysis departs from the ground state's: a moment differs by 0.22 μB. So one of the two isn't converged, or they are in different states. For that reason its figures, which follow, don't count as the crystal's values. Filled states per atom, of the shells that this analysis covers, with their centre, and in brackets their mean energies around the 10% and the 90% mark: Zr 4d, 3.2 electrons at −1.45 eV (−4.20 to −0.27); In 5s, 1.1 electrons at −6.17 eV (−8.31 to −2.98); In 5p, 2.3 electrons at −2.81 eV (−6.58 to −0.87). Energies are from the Fermi level, and states are counted down to −17 eV. A shell may have gaps between its marks, and a little weight in a distant band can pull either one far out.", "A run for this analysis departs from the ground state's: a moment differs by 0.22 μB. So one of the two isn't converged, or they are in different states. For that reason its figures, which follow, don't count as the crystal's values. States at the Fermi level, per eV and per atom of each element: Zr 4d 1.067, In 5s 0.023 and In 5p 0.169. So the states there are 80% Zr 4d, 1% In 5s, 10% In 5p and 9% in other orbitals. All the states, of both spins, per eV and atom: 0.669 at the Fermi level. Below it they average 0.706 over 0.3 eV and 0.798 over 1.5 eV, and above it 0.660 and 0.588. Within 1.5 eV of the Fermi level, and averaged over about 0.1 eV, that density is highest (1.03) at −0.90 eV, and stays above half of that from −2.83 to +0.58 eV, which reaches beyond those 1.5 eV. It is lowest (0.47) at +0.75 eV.", "The remaining notes are on the crystal's structure and ground state.", "The magnetic order is undecided, since the lowest states are too close to rank with confidence. DFT often gives a metal weak moments that the real one lacks, so this one's may not be real."]}, "run_times": {"this_property": ["Our DFT code, r²SCAN single point with density of states, 4 runs (10 atoms, 1,323-point k-mesh for the density of states, spin-polarised): from 38 s (363 k-points) to 84 s (867 k-points) on 16 vCPUs (AMD EPYC), summing to 4.3 min."]}}